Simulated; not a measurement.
{"formula": "In3SnTe4", "space_group": "I4/mmm", "property": "electric field gradients and quadrupole couplings", "method": {"name": "r²SCAN+rVV10", "program": "dft", "known_error": "In our tests on 74 crystals, 83 quadrupole couplings of various elements lay typically 10% from the measured ones, and within 25% four times in five, though small ones can be far off."}, "notes": ["The gradients are for atoms at rest. Vzz is the tensor's principal value of largest size. A coupling is the size of eQVzz/h, for the isotope's tabulated quadrupole moment Q (Stone, IAEA, INDC(NDS)-0833, 2021). A site's number counts its element's sites in the structure's order.", "Spin–orbit coupling is left out, which can move the gradients at and beside In, Sn and Te. In our tests it moved some heavy elements' by next to nothing, and Bi's in Bi₂Se₃ by over half."], "caution": "Some of these results are doubtful; see the notes after them.", "values": {"sites": {"In1": {"Vzz_1e21_V_per_m2": -0.92, "asymmetry": 0.0, "Vzz_axis": "along c (towards a neighbouring Te)", "isotope": "115In", "quadrupole_coupling_size_MHz": 17.1, "highest_NQR_line_MHz": 2.85}, "In2": {"Vzz_1e21_V_per_m2": -0.45, "asymmetry": 0.0, "Vzz_axis": "along c (towards a neighbouring Te)", "isotope": "115In", "quadrupole_coupling_size_MHz": 8.34, "highest_NQR_line_MHz": 1.39}, "Sn": {"Vzz_1e21_V_per_m2": -1.1, "asymmetry": 0.0}, "Te1": {"Vzz_1e21_V_per_m2": null}, "Te2": {"Vzz_1e21_V_per_m2": null}}}, "structure": {"cell": {"a": 6.237, "c": 12.413}, "sites": [["In", "2a", 0, 0, 0], ["In", "4d", 0, 0.5, 0.25], ["Sn", "2b", 0, 0, 0.5], ["Te", "4c", 0, 0.5, 0], ["Te", "4e", 0, 0, 0.2487]], "relaxed_in": "r²SCAN+rVV10", "starting_structure": "a calculated one from the Alexandria database"}, "ground_state": {"method": "r²SCAN+rVV10", "program": "dft", "energy_above_hull_meV_per_atom": 46, "magnetic_order": "none"}, "notes_on_the_results": {"notes": ["In 10²¹ V/m², Vzz comes out as +1.85 (asymmetry 0.66) at Te1 and −0.09 (asymmetry 0.00) at Te2. That isn't given as a value, since it changes much with the k-points.", "At In1, a coarser mesh of k-points changes the gradient by 17%.", "At In2, a coarser mesh of k-points changes the gradient by 21%.", "By Löwdin's projections, In1's p orbital along the axis of Vzz holds 0.52 electrons, and the two across it 0.52 each on average; In2's p orbital along the axis of Vzz holds 0.53 electrons, and the two across it 0.52 each on average. These counts move charge from anions to cations, so they compare only between sites with like neighbours, and to about 0.03 electron. In our tests an imbalance of under 0.2 electron followed the gradient poorly.", "At Sn, a coarser mesh of k-points may change the gradient by up to a quarter, or by 0.04 × 10²¹ V/m² where it is small."]}, "run_times": {"this_property": ["r²SCAN+rVV10 single point with electric field gradients, 2 runs (8 atoms): 9 s (800 k-points) and 24 s (2,025 k-points) on 16 vCPUs (AMD EPYC).", "r²SCAN+rVV10 single point (8 atoms, 392 k-points): 29 s on 4 vCPUs (AMD EPYC).", "Together these used 11 vCPU-minutes."]}}